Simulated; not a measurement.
{"formula": "Ti3NbIn2", "space_group": "P-3m1", "property": "optical response and colour of a metal", "method": {"name": "r²SCAN", "program": "dft", "known_error": "In our tests on 21 metals, its reflectance near 633 nm missed the measured one by 4 percentage points in the median, but by 19 to 28 in copper, TiN and AuAl₂, and in an earlier test by 38 in VN."}, "notes": ["The spectrum is that of independent particles, without local fields or spin–orbit coupling. The free electrons' damping isn't calculated, but taken as 0.1 eV. The transitions between bands are smeared by 0.1 eV, and their lifetimes, which would smooth peaks and dips, are left out.", "A reflectance is a flat surface's at normal incidence, and the colour is that of its mirror reflection in daylight. They and ε are means over polarisations. The film is free-standing and has that mean ε, and the sunlight is AM1.5G. The sphere is far smaller than the wavelength, and a value for a range is a mean over photon energy. The dip is the lowest clear local minimum from 390 to 750 nm, and its place is only rough.", "These are the figures of the magnetic order that is given, and can change much with that order. The plasma energy and colour can be far off if the moments are false.", "The lowest plasmon is taken as the first energy at which ε₁ rises through zero with an ε₂ under 2, or under 5 if that zero is sharp. The strongest peak of energy loss can lie far higher. Over 8 eV ε₁ often grazes zero, so the plasmon can be many eV wide, and another zero could have counted. Its energy hasn't been tested against measurement."], "caution": "The crystal's structure or ground state is in some doubt; see the notes after the results.", "values": {"unscreened_plasma_energy_of_free_electrons_eV": 2.58, "least_unscreened_plasma_energy_over_polarisations_eV": 2.52, "polarisation_of_plasmon_and_onset": "none, as they are those of the mean ε", "lowest_plasmon_eV": 16.31, "interband_onset_eV": null, "reflectance_percent": {"450 nm": 51, "550 nm": 56, "633 nm": 58, "650 nm": 58}, "permittivity_at_633_nm": {"ε1": 0.87, "ε2": 27}, "dip_in_reflectance": {"wavelength_nm": 410, "reflectance_percent": 46}, "interband_ε2": {"0.5 eV": 46, "0.75 eV": 43, "1 eV": 30, "1.25 eV": 31, "1.5 eV": 31, "2 eV": 26, "3 eV": 13, "5 eV": 9.5}, "colour_CIELAB": {"L*": 80, "a*": -1, "b*": 5, "C*": 5}, "sunlight_absorbed_by_an_opaque_piece_percent": 44, "daylight_through_a_10_nm_film_percent": 20, "width_of_hyperbolic_range_eV": 0.0, "absorption_of_a_small_sphere_in_water_um2_per_um3": {"400 to 700 nm": 14, "700 to 1350 nm": 4.1}, "mean_interband_ε2_from_800_to_2500_nm": 36}, "structure": {"cell": {"a": 4.682, "c": 5.794}, "sites": [["Ti", "1a", 0, 0, 0], ["Ti", "2d", "1/3", "2/3", 0.3267], ["Nb", "1b", 0, 0, 0.5], ["In", "2d", "1/3", "2/3", 0.8075]], "relaxed_in": "r²SCAN", "starting_structure": "a guess, made by putting other elements into another crystal's structure, and relaxing or resizing it with learned potentials"}, "ground_state": {"method": "r²SCAN", "program": "dft", "energy_above_hull_meV_per_atom": 0, "magnetic_order": "antiferromagnetic", "kind_of_order_is_decided_in_this_method": false}, "notes_on_the_results": {"notes": ["The free electrons' plasma energy is 2.58 eV (2.6 across c and 2.5 along c). The mean ε₁ first rises through zero at 0.37 eV, but with an ε₂ of 60 that is too damped to count as a plasmon. The lowest zero that is sharp, or has little loss, is the plasmon at 16.31 eV.", "Up to 8 eV, the mean ε₂ of the transitions between bands has a local peak of 11 at 4.8 eV. It is already over 1 at 0.3 eV, the lowest energy that is looked at, so no onset is given. A clear window, in which it stays under 1 just above the plasmon, is looked for only where the plasmon lies under 5 eV.", "At 633 nm, depending on the polarisation, it reflects 59% across c and 56% along c, a contrast of 3 points.", "Between 0.5 and 5 eV, a small sphere of it in water absorbs with its most prominent peak at 4.29 eV, where its cross-section for each volume is 53 μm² per μm³ and ε is −1.5 + 7.6i. The sphere's plasmon needs ε₁ near −3.5 and a small ε₂.", "From 3.34 eV to 3.63 eV, ε₁ is negative for one polarisation and positive for another, and that is the widest of several such stretches. But to count as hyperbolic it has to be larger in size than ε₂ in both, and no such range is 0.05 eV wide. Within that stretch it comes nearest at 3.48 eV, where ε is −1.4 + 15i across c and 1.4 + 14i along c.", "The remaining notes are on the crystal's structure and ground state.", "The magnetic order is undecided, since the lowest states are too close to rank with confidence. Only some starts reach its moments, and DFT often gives such a metal moments that the real one lacks, so this one's may not be real."]}, "run_times": {"this_property": ["r²SCAN single point with independent-particle optics (6 atoms, 972 k-points, 91 bands, k·p interpolation between the k-points, spin-polarised): 3.6 min on 4 vCPUs (AMD EPYC)."]}}